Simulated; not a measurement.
{"series": "The ions of HfH₄₋ₙ(NHMe)ₙ, in the gas", "what_changes": "the number of H ligands that NHMe replaces, n", "about": "These values are gathered from the members' own records, and the series may have further members that aren't given here. A pair of members is compared in the methods that have both. The methods disagree on it if two put it in opposite orders, each by more than any stated margin, and it's otherwise too close to tell if one is within that margin. Signs are counted likewise. A percentage is null where the mean size is within the margin. Agreement between methods doesn't show that they're right.", "quantities": [{"quantity": "the vertical ionisation energy, in eV", "methods_and_checks": ["Single points in PySCF, in a triple-zeta basis with diffuse functions (quadruple zeta for CCSD(T)), on ωB97X-D3(BJ) structures, with a shared spin–orbit shift and, unless the value is vertical, zero-point energy. A member may never have been made. The check that follows covers only the members that are marked as within it. On 24 measured vertical ionisation energies of transition metals' compounds (d⁰ and d¹⁰ halides and oxides, metallocenes and two carbonyls), ωB97M-V is off by a mean of 0.22 eV (2.3%), which passes the limit of 5% that was set beforehand, as do its trends."], "members": [{"member": "HfH4", "ωB97M-V": 11.0, "PBE0-D3(BJ)": 10.69, "r²SCAN-D4": 10.56, "B2GP-PLYP-D3(BJ)": 11.01, "CCSD(T)": 11.13}, {"member": "Hf(NHMe)4", "ωB97M-V": 8.1, "PBE0-D3(BJ)": 7.59, "r²SCAN-D4": 7.28, "B2GP-PLYP-D3(BJ)": 8.06}], "agreement": {"margin": 0.05, "all methods": {"on_each_member's_sign": {"agree": 2, "disagree": 0}, "on_each_pair's_order": {"agree": 1, "disagree": 0}}, "PBE0-D3(BJ) against ωB97M-V": {"on_each_member's_sign": {"agree": 2, "disagree": 0}, "on_each_pair's_order": {"agree": 1, "disagree": 0}, "mean_difference": -0.41, "mean_absolute_difference_as_percent_of_the_mean_size": 4.3, "mean_absolute_difference_in_changes_between_members_as_percent_of_their_mean_size": 6.9}, "r²SCAN-D4 against ωB97M-V": {"on_each_member's_sign": {"agree": 2, "disagree": 0}, "on_each_pair's_order": {"agree": 1, "disagree": 0}, "mean_difference": -0.63, "mean_absolute_difference_as_percent_of_the_mean_size": 6.6, "mean_absolute_difference_in_changes_between_members_as_percent_of_their_mean_size": 13.1}, "B2GP-PLYP-D3(BJ) against ωB97M-V": {"on_each_member's_sign": {"agree": 2, "disagree": 0}, "on_each_pair's_order": {"agree": 1, "disagree": 0}, "mean_difference": -0.015, "mean_absolute_difference_as_percent_of_the_mean_size": 0.3, "mean_absolute_difference_in_changes_between_members_as_percent_of_their_mean_size": 1.7}}}, {"quantity": "the adiabatic ionisation energy, in eV", "methods_and_checks": ["Single points in PySCF, in a triple-zeta basis with diffuse functions (quadruple zeta for CCSD(T)), on ωB97X-D3(BJ) structures, with a shared spin–orbit shift and, unless the value is vertical, zero-point energy. A member may never have been made. Each ion has the lowest form that any start reached. Other isomers weren't searched for, and may lie lower. The check that follows covers only the members that are marked as within it. On 23 measured adiabatic ionisation energies of transition metals' compounds (small oxides, carbonyls, Cp compounds and three monofluorides), ωB97M-V is off by a mean of 0.22 eV (2.9%), which passes the limit of 5% that was set beforehand, as do its trends."], "members": [{"member": "HfH4", "note": "HfH4⁺ has 1 new H–H contact at a bonding distance (0.77 Å). So this value isn't comparable with an intact ion's.", "ωB97M-V": 8.96, "PBE0-D3(BJ)": 8.85, "r²SCAN-D4": 8.86, "B2GP-PLYP-D3(BJ)": 8.86, "CCSD(T)": 8.93}, {"member": "Hf(NHMe)4", "ωB97M-V": 7.4, "PBE0-D3(BJ)": 7.16, "r²SCAN-D4": 6.99, "B2GP-PLYP-D3(BJ)": 7.34}], "agreement": {"margin": 0.05, "all methods": {"on_each_member's_sign": {"agree": 2, "disagree": 0}, "on_each_pair's_order": {"agree": 1, "disagree": 0}}, "PBE0-D3(BJ) against ωB97M-V": {"on_each_member's_sign": {"agree": 2, "disagree": 0}, "on_each_pair's_order": {"agree": 1, "disagree": 0}, "mean_difference": -0.175, "mean_absolute_difference_as_percent_of_the_mean_size": 2.1, "mean_absolute_difference_in_changes_between_members_as_percent_of_their_mean_size": 8.3}, "r²SCAN-D4 against ωB97M-V": {"on_each_member's_sign": {"agree": 2, "disagree": 0}, "on_each_pair's_order": {"agree": 1, "disagree": 0}, "mean_difference": -0.255, "mean_absolute_difference_as_percent_of_the_mean_size": 3.1, "mean_absolute_difference_in_changes_between_members_as_percent_of_their_mean_size": 19.9}, "B2GP-PLYP-D3(BJ) against ωB97M-V": {"on_each_member's_sign": {"agree": 2, "disagree": 0}, "on_each_pair's_order": {"agree": 1, "disagree": 0}, "mean_difference": -0.08, "mean_absolute_difference_as_percent_of_the_mean_size": 1.0, "mean_absolute_difference_in_changes_between_members_as_percent_of_their_mean_size": 2.6}}}, {"quantity": "the peak of the total cross section for ionisation by electrons, in Å²", "methods_and_checks": ["The binary-encounter-Bethe (BEB) model, on PySCF's Hartree–Fock orbitals with its threshold moved to DFT's ionisation energy, or on G₀W₀'s levels from ωB97X-D3(BJ). Both have core potentials beyond Ne. On 1 measured peak cross section of a transition metal's compound, BEB on Hartree–Fock's levels is off by 0.30 Å² (2.0%), but that is too few to judge."], "members": [{"member": "HfH4", "BEB on Hartree–Fock's levels": 6.94, "BEB on G₀W₀'s levels": 6.92}, {"member": "Hf(NHMe)4", "BEB on Hartree–Fock's levels": 25.7, "BEB on G₀W₀'s levels": 29.0}], "agreement": {"BEB on G₀W₀'s levels against BEB on Hartree–Fock's levels": {"on_each_member's_sign": {"agree": 2, "disagree": 0}, "on_each_pair's_order": {"agree": 1, "disagree": 0}, "mean_difference": 1.64, "mean_absolute_difference_as_percent_of_the_mean_size": 10.2, "mean_absolute_difference_in_changes_between_members_as_percent_of_their_mean_size": 17.7}}}, {"quantity": "the mean static electronic polarisability, in Å³", "methods_and_checks": ["ωB97M-V without its VV10 term, in PySCF, with all electrons in x2c-TZVPPall and diffuse functions. The polarisability is the electronic part alone, from the dipole in small static fields. The check that follows covers only the members that are marked as within it. On 16 measured polarisabilities (of hydrides, halides, three metallocenes and OsO4), ωB97M-V is off by a mean of 0.31 Å³ (3.6%), which passes the limit of 6% that was set beforehand, as do its trends."], "members": [{"member": "HfH4", "ωB97M-V": 7.09}, {"member": "Hf(NHMe)4", "ωB97M-V": 19.3}]}]}